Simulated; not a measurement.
{"series": "Loss of I from IrIₙ as a radical, in the gas", "what_changes": "the number of ligands, n", "about": "These values are gathered from the members' own records, and the series may have further members that aren't given here. A pair of members is compared in the methods that have both. The methods disagree on it if two put it in opposite orders, each by more than any stated margin, and it's otherwise too close to tell if one is within that margin. Signs are counted likewise. A percentage is null where the mean size is within the margin. Agreement between methods doesn't show that they're right.", "quantities": [{"quantity": "the reaction's enthalpy at 298 K, in kJ/mol", "methods_and_checks": ["Single points, in Gaussian bases, on PBE0-D3(BJ) structures, with shared vibrational and spin–orbit terms. CCSD(T) is in a triple-zeta basis, with MP2's correction to quadruple zeta. A member may never have been made. The check that follows covers only the members that are marked as within it. On 30 measured transition metals' bond enthalpies (nearly all to F, Cl or methyl, and none of them to Zr or Hf), ωB97M-V is off by a mean of 18 kJ/mol (4.8%), and passes the marks that were set beforehand."], "members": [{"member": "IrI4", "note": "The methods disagree on the spin of IrI3: the singlet is lower in ωB97M(2). Every value is for the triplet. The DFT code warned of IrI3 in CCSD(T) (reference not lowest), so that method's value is less sure.", "ωB97M-V": 136.0, "PBE0-D3(BJ)": 162.8, "r²SCAN-D4": 169.6, "ωB97M(2)": 171.3, "CCSD(T)": 158.4}, {"member": "IrI3", "note": "ωB97M-V's reaction energy is 31 kJ/mol below CCSD(T)'s 202 (both electronic), so the main value is unsure. The methods disagree on the spin of IrI3: the singlet is lower in ωB97M(2). Every value is for the triplet. IrI2 has a degenerate ground state, whose spin–orbit lowering (about 44 kJ/mol to first order) is treated only roughly, and may be missed in part or wholly. Every method shares that error. The DFT code warned of IrI3 in CCSD(T) (reference not lowest), so that method's value is less sure.", "ωB97M-V": 133.3, "PBE0-D3(BJ)": 170.3, "r²SCAN-D4": 180.7, "ωB97M(2)": 178.1, "CCSD(T)": 164.7}, {"member": "IrI2", "note": "IrI2 has a degenerate ground state, whose spin–orbit lowering (about 44 kJ/mol to first order) is treated only roughly, and may be missed in part or wholly. Every method shares that error. IrI has a degenerate ground state, whose spin–orbit lowering (about 65 kJ/mol to first order) is treated only roughly, and may be missed in part or wholly. Every method shares that error.", "ωB97M-V": 259.1, "PBE0-D3(BJ)": 286.8, "r²SCAN-D4": 300.2, "ωB97M(2)": 282.5, "CCSD(T)": 277.1}, {"member": "IrI", "note": "IrI has a degenerate ground state, whose spin–orbit lowering (about 65 kJ/mol to first order) is treated only roughly, and may be missed in part or wholly. Every method shares that error. Ir has a degenerate ground state, whose spin–orbit lowering (about 64 kJ/mol to first order) is treated only roughly, and may be missed in part or wholly. Every method shares that error.", "ωB97M-V": 243.0, "PBE0-D3(BJ)": 256.5, "r²SCAN-D4": 266.0, "ωB97M(2)": 258.8, "CCSD(T)": 236.6}], "agreement": {"margin": 4.0, "all methods": {"on_each_member's_sign": {"agree": 4, "disagree": 0}, "on_each_pair's_order": {"agree": 5, "disagree": 0, "too_close_to_tell": 1}}, "PBE0-D3(BJ) against ωB97M-V": {"on_each_member's_sign": {"agree": 4, "disagree": 0}, "on_each_pair's_order": {"agree": 5, "disagree": 0, "too_close_to_tell": 1}, "mean_difference": 26.2, "mean_absolute_difference_as_percent_of_the_mean_size": 13.6, "mean_absolute_difference_in_changes_between_members_as_percent_of_their_mean_size": 14.7}, "r²SCAN-D4 against ωB97M-V": {"on_each_member's_sign": {"agree": 4, "disagree": 0}, "on_each_pair's_order": {"agree": 5, "disagree": 0, "too_close_to_tell": 1}, "mean_difference": 36.3, "mean_absolute_difference_as_percent_of_the_mean_size": 18.8, "mean_absolute_difference_in_changes_between_members_as_percent_of_their_mean_size": 16.7}, "ωB97M(2) against ωB97M-V": {"on_each_member's_sign": {"agree": 4, "disagree": 0}, "on_each_pair's_order": {"agree": 5, "disagree": 0, "too_close_to_tell": 1}, "mean_difference": 29.8, "mean_absolute_difference_as_percent_of_the_mean_size": 15.5, "mean_absolute_difference_in_changes_between_members_as_percent_of_their_mean_size": 20.4}, "CCSD(T) against ωB97M-V": {"on_each_member's_sign": {"agree": 4, "disagree": 0}, "on_each_pair's_order": {"agree": 5, "disagree": 0, "too_close_to_tell": 1}, "mean_difference": 16.3, "mean_absolute_difference_as_percent_of_the_mean_size": 10.1, "mean_absolute_difference_in_changes_between_members_as_percent_of_their_mean_size": 24.3}}}, {"quantity": "the length of the bond that breaks, in Å", "methods_and_checks": ["Relaxed in PBE0-D3(BJ), in the DFT code. On 33 measured gas-phase bond lengths, PBE0-D3(BJ) is off by a mean of 0.009 Å (0.5%), and passes the marks that were set beforehand."], "members": [{"member": "IrI4", "PBE0-D3(BJ)": 2.526}, {"member": "IrI3", "PBE0-D3(BJ)": 2.483}, {"member": "IrI2", "PBE0-D3(BJ)": 2.481}, {"member": "IrI", "PBE0-D3(BJ)": 2.448}]}]}